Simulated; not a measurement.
{"formula": "K2Na2SeS", "space_group": "P4mm", "property": "effective masses", "method": {"name": "r²SCAN+rVV10 without spin–orbit coupling or phonons, as the bare bands' conductivity masses, averaged over each edge's carriers at 300 K", "program": "The DFT code and BoltzTraP2 26.3.1", "known_error": "In our tests against HSE06 with spin–orbit coupling, r²SCAN's mean masses were 8% off for the electrons of 12 semiconductors and 13% off for the holes of nine, which were mostly too light."}, "notes": ["A carrier's mass is the harmonic mean over directions.", "The distance to the next band is the least at one k-point, among the states within 0.1 eV of the edge.", "Spin–orbit coupling splits a degenerate valence top, and can make the holes' density-of-states mass lighter.", "Values are capped at 50 mₑ. A heavier mass is only rough, and the interpolation's noise can make it far too light.", "The remaining notes are on the crystal's structure and ground state.", "The gap in r²SCAN+rVV10 is typically 20 to 30% too narrow, by our tests."], "structure": {"cell": {"a": 4.621, "c": 7.523}, "sites": [["K", "1a", 0, 0, 0], ["K", "1b", 0.5, 0.5, 0.2927], ["Na", "2c", 0.5, 0, 0.6589], ["Se", "1a", 0, 0, 0.4309], ["S", "1b", 0.5, 0.5, 0.8694]], "relaxed_in": "r²SCAN+rVV10", "starting_structure": "a calculated one from the Open Quantum Materials Database"}, "values": {"electron_mass_mₑ": 0.3, "electron_masses_by_direction_mₑ": {"in the ab plane": 0.31, "along c": 0.29}, "electron_density_of_states_mass_mₑ": 0.29, "effective_density_of_conduction_states_at_300_K_per_cm3": 4e+18, "conduction_bottom_at": "Γ", "distance_to_the_next_conduction_band_eV": 1.55, "hole_mass_mₑ": 2.0, "hole_masses_by_direction_mₑ": {"in the ab plane": 1.4, "along c": "over 50"}, "hole_density_of_states_mass_mₑ": 7.1, "effective_density_of_valence_states_at_300_K_per_cm3": 4.8e+20, "valence_top_at": "Z", "distance_to_the_next_valence_band_eV": 0.0}, "ground_state": {"method": "r²SCAN+rVV10", "program": "dft", "energy_above_hull_meV_per_atom": 14, "magnetic_order": "none"}, "notes_on_the_results": {"notes": ["Holes, whose edge lies at Z: 1.36 mₑ in the ab plane and 100 along c, with a harmonic mean of 2.02. Their density-of-states mass, with all bands and valleys, is 7.11 mₑ. Two bands meet at the edge, to within 5 meV."]}, "run_times": {"this_property": ["r²SCAN+rVV10 single point with band energies, 3 runs (6 atoms, 75 k-points): from 7 s (bands at 1 k-point) to 16 s (bands at 50 k-points) on 4 vCPUs (Intel Xeon), summing to 33 s.", "r²SCAN+rVV10 single point with band energies, 4 runs (6 atoms, 75 k-points): from 6 s (bands at 174 k-points) to 15 s (bands at 251 k-points) on 16 vCPUs, summing to 41 s.", "BoltzTraP2, band interpolation and Boltzmann transport (6 atoms, 6 bands, 482 irreducible k-points): 29 s on 4 vCPUs (AMD EPYC).", "Together these used 15 vCPU-minutes."]}}